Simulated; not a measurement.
{"property": "core-level binding energies and their shifts (XPS)", "surface": "bare W(110)", "species": "SiMe3(NC4H8) (trimethyl(pyrrolidino)silane), adsorbed whole. Its N is bonded to 1 W of the surface.", "structure_from": "r²SCAN+rVV10 in our DFT code relaxed it, after a search with a learned potential. It's the lowest structure found in which the adsorbate stays whole, and its reactions, which may lead lower, weren't searched for. In that functional it lies at -1.39 eV from the clean slab and the free adsorbate.", "series": ["Core levels after adsorption of trimethylsilyl compounds, Me3SiX, on bare W(110), changing the group X", "Core levels after adsorption of SiMe3(NC4H8) on the close-packed faces of bare metals, changing the metal", "Core levels after adsorption of SiMe3(NC4H8) on the metals, nitrides and oxides that meet in selective deposition, changing the surface"], "slab": "The slab was cut from the bulk crystal, with 4 atomic layers. The lowest 2 are held at the bulk's places. Here its cell has 64 W, Si, 7 C, 17 H and N in all, on 1.13 nm², which makes 0.88 of the added species per nm².", "definition": "A binding energy is the energy that takes one electron out of that atom's core shell, with the other electrons relaxed and the nuclei held, as in the main line of an X-ray photoelectron spectrum (XPS). It counts from the Fermi level. For a shift from a gas, the clean face's work function is added. A shift is this line less the other, so that a positive one is a higher binding energy. Its initial-state part is the change in the depth of the shell's Kohn–Sham level without a hole, and its final-state part is the rest, which is negative where the hole is better screened. Satellites, multiplets and vibrations are left out.", "method": "Plane-wave PAW DFT in VASP 6.6.1, in r²SCAN, RPBE and PBEsol, all on that one structure, with a cutoff of 450 eV, real-space projectors, Gaussian smearing of 0.15 eV, a Γ-centred 3×3 mesh, and the Coulomb kernel cut off across the vacuum. The PAW files are W_sv_GW, Si_GW, C, H and N_GW. Each energy is the difference of two self-consistent total energies, with and without the hole (ΔSCF). The hole is spherical and has no spin, and the rest of the core is frozen. The runs have no spin. The electron goes to the Fermi level. Our own classical correction, for a charge and its mirror image with the calculated dipole, takes out the repulsion of the hole's periodic images. Charges are Bader's, from critic2, and count the hole's own. They're only a rough guide to a shift, since a hole makes its atom's basin swell, and the border between two atoms of one element moves easily. So a species' gain of Bader electrons overstates what the hole draws from the slab, most of all where its atom is bonded to the surface. A bond here is a distance within about 0.4 Å of the sum of two covalent radii.", "scale": "The calculation gives only differences, so each functional is made to match one measured line of each element, which no shift depends on: Si 2p3/2 at 107.1 eV in SiH4 gas (our estimate from the 107.3 eV that Ozaki et al., 2016 give for Si 2p, which we take for the doublet's centre); N 1s at 405.52 eV in NH3 gas (as given by Jana and Herbert, 2023); C 1s at 290.84 eV in CH4 gas (as given by Wang and Chong, 2025); W 4f7/2 at 31.4 eV from the Fermi level in tungsten (as given by the X-Ray Data Booklet).", "known_errors": "Our lab check was on faces of metals, clean and with atoms or small molecules. r²SCAN missed 19 measured shifts of the substrate's own top atoms by 0.07 eV on average, or 20% of their mean size (RPBE by 0.06 eV and PBEsol by 0.06 eV), and by 0.1 at most, and had the right sign in 15 of the 15 of 0.2 eV or more. It missed 34 binding energies by 0.20 eV on average, or 0.05% (RPBE by 0.26 eV and PBEsol by 0.27 eV), and by 0.7 at most. In a change of those from one species or surface to another it missed by 0.29 eV, or 23% of the changes' mean size. That met our own marks. It had no case like this one, with such a species on this sort of substrate, so these values' errors may be larger. On the molecules by which we chose the PAW files, r²SCAN's shifts differed on average from those of all-electron PySCF, whose whole core relaxes, by 0.18 eV for Si (7%; 6 molecules; 0.11 eV in the final-state part alone), 0.04 eV for N (1%; 8 molecules; 0.02 eV in the final-state part alone), 0.05 eV for C (1%; 10 molecules; 0.03 eV in the final-state part alone) and 0.07 eV for W (1%; 4 molecules; 0.03 eV in the final-state part alone). In tests on Al, Cu or Ru, a line moved by 0.02 eV on average and 0.07 at most with the holes twice as far apart, at the same coverage (6 holes, in PBEsol); by 0.01 eV on average and 0.02 at most with a finer k-mesh (6 holes, in PBEsol); by 0.04 eV on average and 0.14 at most with a cutoff of 600 eV and exact projectors (6 holes, in r²SCAN). At the top of a tall species the holes' distance moved one by 0.11 eV. No thicker slab of a metal was tested. No shift of a surface species from a free molecule was checked against measurements, and such a one also has the error of the face's vacuum level. The lines are for this coverage, and include the field of the species in the other cells. In three PBEsol tests outside metals, a quarter of the coverage moved a line by 0.14 to 0.37 eV, or 14 to 27% of the species' change to the vacuum level. A line also depends on its structure: bonds 0.02 Å shorter moved one molecule's Hf 4f by 0.22 eV.", "substrate": {"about": "Its own lines are of a hole in a supercell of 64 atoms of the bulk crystal, at the slab's calculated lattice. The scales' crystals have lattices of their own, so even a pure metal's line can differ a little from the one that sets its scale.", "binding_energy_eV": {"W 4f7/2": {"r²SCAN": 31.39, "RPBE": 31.39, "PBEsol": 31.39}}, "clean_face's_work_function_eV": {"r²SCAN": 4.92, "RPBE": 4.68, "PBEsol": 4.92}, "work_function_with_the_species_in_r²SCAN_eV": 3.38}, "lines": [{"line": "Si 2p3/2", "atom": "Si1", "which_is": "Si in SiMe3(NC4H8), bonded to N and 3 C", "atoms_like_it_with_itself": 1, "bond_lengths_ang": {"N": [1.82], "C": [1.86, 1.86, 1.88]}, "height_over_the_clean_face's_outermost_heavy_atom_ang": 3.6, "doubt": "With a hole in every cell the work function is under 2 eV, so the species probably draws too many electrons. In one such test, putting the holes twice as far apart cut those by 30%, and the line by 0.11 eV.", "binding_energy_eV": {"r²SCAN": 101.26, "RPBE": 101.24, "PBEsol": 101.17}, "shifts": [{"from": "free SiMe3(NC4H8)'s Si bonded to N and 3 C", "eV": {"r²SCAN": 0.48, "RPBE": 0.29, "PBEsol": 0.39}, "initial-state_part_in_r²SCAN_eV": 2.2, "final-state_part_in_r²SCAN_eV": -1.72}], "in_r²SCAN": {"bader_charge_without_and_with_the_hole_e": [2.84, 2.04], "species'_gain_of_bader_electrons_with_the_hole": 0.4, "correction_for_the_hole's_images_already_included_eV": -0.09}}, {"line": "N 1s", "atom": "N2", "which_is": "N in SiMe3(NC4H8), bonded to 2 C and Si, and to W of the surface", "atoms_like_it_with_itself": 1, "bond_lengths_ang": {"C": [1.51, 1.51], "Si": [1.82], "surface W": [2.48]}, "height_over_the_clean_face's_outermost_heavy_atom_ang": 2.6, "binding_energy_eV": {"r²SCAN": 399.33, "RPBE": 399.34, "PBEsol": 399.45}, "shifts": [{"from": "free SiMe3(NC4H8)'s N bonded to 2 C and Si", "eV": {"r²SCAN": 0.92, "RPBE": 0.73, "PBEsol": 0.86}, "initial-state_part_in_r²SCAN_eV": 3.27, "final-state_part_in_r²SCAN_eV": -2.35}], "in_r²SCAN": {"bader_charge_without_and_with_the_hole_e": [-1.42, -1.28], "species'_gain_of_bader_electrons_with_the_hole": 0.42, "correction_for_the_hole's_images_already_included_eV": -0.03}}, {"line": "C 1s", "atom": "C3", "which_is": "C in SiMe3(NC4H8), bonded to 2 H, N and C", "atoms_like_it_with_itself": 2, "bond_lengths_ang": {"H": [1.09, 1.11], "N": [1.51], "C": [1.52]}, "height_over_the_clean_face's_outermost_heavy_atom_ang": 3.0, "binding_energy_eV": {"r²SCAN": 285.72, "RPBE": 285.68, "PBEsol": 285.67}, "shifts": [{"from": "free SiMe3(NC4H8)'s C bonded to 2 H, N and C", "eV": {"r²SCAN": -0.38, "RPBE": -0.58, "PBEsol": -0.46}, "initial-state_part_in_r²SCAN_eV": 2.14, "final-state_part_in_r²SCAN_eV": -2.52}], "in_r²SCAN": {"bader_charge_without_and_with_the_hole_e": [0.3, -0.77], "species'_gain_of_bader_electrons_with_the_hole": 0.46, "correction_for_the_hole's_images_already_included_eV": -0.03}}, {"line": "C 1s", "atom": "C4", "which_is": "C in SiMe3(NC4H8), bonded to 3 H and Si", "atoms_like_it_with_itself": 3, "bond_lengths_ang": {"H": [1.09, 1.1, 1.1], "Si": [1.86]}, "height_over_the_clean_face's_outermost_heavy_atom_ang": 3.3, "binding_energy_eV": {"r²SCAN": 284.24, "RPBE": 284.26, "PBEsol": 284.22}, "shifts": [{"from": "free SiMe3(NC4H8)'s C bonded to 3 H and Si", "eV": {"r²SCAN": -0.42, "RPBE": -0.61, "PBEsol": -0.49}, "initial-state_part_in_r²SCAN_eV": 1.77, "final-state_part_in_r²SCAN_eV": -2.19}], "in_r²SCAN": {"bader_charge_without_and_with_the_hole_e": [-0.8, -1.45], "species'_gain_of_bader_electrons_with_the_hole": 0.38, "range_of_the_like_atoms'_initial-state_shifts_from_this_one_eV": [-0.04, 0.07], "correction_for_the_hole's_images_already_included_eV": -0.05}}, {"line": "C 1s", "atom": "C5", "which_is": "C in SiMe3(NC4H8), bonded to 2 H and 2 C", "atoms_like_it_with_itself": 2, "bond_lengths_ang": {"H": [1.09, 1.09], "C": [1.52, 1.52]}, "height_over_the_clean_face's_outermost_heavy_atom_ang": 3.9, "binding_energy_eV": {"r²SCAN": 285.5, "RPBE": 285.5, "PBEsol": 285.47}, "shifts": [{"from": "free SiMe3(NC4H8)'s C bonded to 2 H and 2 C", "eV": {"r²SCAN": 0.01, "RPBE": -0.18, "PBEsol": -0.09}, "initial-state_part_in_r²SCAN_eV": 1.81, "final-state_part_in_r²SCAN_eV": -1.8}], "in_r²SCAN": {"bader_charge_without_and_with_the_hole_e": [0.0, -1.09], "species'_gain_of_bader_electrons_with_the_hole": 0.43, "range_of_the_like_atoms'_initial-state_shifts_from_this_one_eV": [0.0, 0.06], "correction_for_the_hole's_images_already_included_eV": -0.07}}, {"line": "W 4f7/2", "atom": "W6", "which_is": "surface W bonded to 10 W, and to N of the species", "atoms_like_it_with_itself": 1, "bond_lengths_ang": {"W": "2.75 to 3.20", "species N": [2.48]}, "height_over_the_clean_face's_outermost_heavy_atom_ang": 0.1, "binding_energy_eV": {"r²SCAN": 31.35, "RPBE": 31.34, "PBEsol": 31.36}, "shifts": [{"from": "the substrate's own line", "eV": {"r²SCAN": -0.05, "RPBE": -0.05, "PBEsol": -0.03}, "initial-state_part_in_r²SCAN_eV": 0.14, "final-state_part_in_r²SCAN_eV": -0.19}], "in_r²SCAN": {"bader_charge_without_and_with_the_hole_e": [0.18, -0.39], "correction_for_the_hole's_images_already_included_eV": 0.0}}], "agreement_of_the_functionals": {"shifts_whose_sign_they_agree_on": 4, "shifts_whose_sign_they_disagree_on": 0, "other_shifts_within_0.1_eV_of_zero_in_one_or_more": 2, "their_mean_span": "0.16 eV, or 42% of the shifts' mean size"}, "clean_face's_top_atoms'_binding_energies_in_r²SCAN_eV": ["W bonded to 10 W, 0.0 Å deep: 31.16", "W bonded to 14 W, 2.2 Å deep: 31.40"], "structure": {"about": "In Å, with z along the outward normal. The atoms with lines are numbered, and the rest of the species and the slab's nearest atoms follow.", "cell_ang": [[10.951, 0.0, 0.0], [-3.65, 10.325, 0.0], [0.0, 0.0, 23.0]], "atoms": ["Si1 0.00 0.00 0.00", "N2 1.19 0.97 -0.98", "C3 2.59 0.63 -0.54", "C4 0.08 -1.83 -0.31", "C5 3.10 1.78 0.31", "W6 1.05 0.71 -3.44", "C 0.45 0.22 1.81", "H 0.46 1.26 2.16", "H -0.30 -0.31 2.40", "H 1.42 -0.22 2.06", "C -1.72 0.67 -0.24", "H -1.79 1.76 -0.21", "H -2.19 0.32 -1.17", "H -2.35 0.28 0.56", "H -0.20 -2.35 0.61", "H -0.63 -2.18 -1.08", "H 1.07 -2.20 -0.60", "C 2.37 2.97 -0.28", "C 1.00 2.41 -0.58", "H 4.19 1.87 0.24", "H 2.83 1.64 1.36", "H 2.33 3.85 0.37", "H 2.88 3.30 -1.21", "H 0.36 2.49 0.31", "H 0.46 2.98 -1.36", "H 3.25 0.52 -1.42", "H 2.63 -0.35 -0.05", "W 3.81 0.71 -3.60", "W 0.15 3.31 -3.60", "W 2.90 3.30 -3.61", "W -1.69 0.70 -3.59", "W -0.77 -1.89 -3.59", "W 1.97 -1.89 -3.62", "W 1.97 1.99 -5.74", "W 0.15 -0.58 -5.75", "W -0.75 1.98 -5.74", "W 2.87 -0.58 -5.74", "W 6.53 0.70 -3.60", "W 0.15 -4.47 -3.60", "W 7.44 -1.88 -3.59", "W 4.71 -1.88 -3.59"]}, "run_times": ["the ground state of a slab in VASP, in PBEsol and then RPBE and then r²SCAN (90 atoms): 4,932 s on 16 vCPUs (AMD EPYC).", "a core hole of a slab in VASP, in PBEsol and then RPBE and then r²SCAN, 6 runs (90 atoms): 4,320 to 10,273 s each on 16 vCPUs (AMD EPYC, Intel Xeon)."]}